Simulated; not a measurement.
{"formula": "C18H18O", "space_group": "P2_1", "property": "electric field gradients and quadrupole couplings", "method": {"name": "r²SCAN+rVV10", "program": "dft", "known_error": "In our tests on 74 crystals, 83 quadrupole couplings of various elements lay typically 10% from the measured ones, and within 25% four times in five, though small ones can be far off."}, "notes": ["The gradients are for atoms at rest. Vzz is the tensor's principal value of largest size. A coupling is the size of eQVzz/h, for the isotope's tabulated quadrupole moment Q (Stone, IAEA, INDC(NDS)-0833, 2021). A site's number counts its element's sites in the structure's order.", "Our tests had no ²H. Where water or a CH₃, NH₃ or NH₄ group turns, a measured coupling is an average, and can be far smaller.", "The remaining notes are on the crystal's structure and ground state.", "In a crystal of molecules, the gap in r²SCAN+rVV10 was typically 35 to 45% narrower than by G₀W₀ in our tests."], "caution": "Some of these results are doubtful; see the notes after them.", "values": {"sites": {"C1": {"Vzz_1e21_V_per_m2": 0.73, "asymmetry": 0.11}, "C2": {"Vzz_1e21_V_per_m2": -0.74, "asymmetry": 0.82}, "C3": {"Vzz_1e21_V_per_m2": -0.7, "asymmetry": 0.48}, "C4": {"Vzz_1e21_V_per_m2": 5.09, "asymmetry": 0.17}, "C5": {"Vzz_1e21_V_per_m2": 2.79, "asymmetry": 0.54}, "C6": {"Vzz_1e21_V_per_m2": 3.23, "asymmetry": 0.11}, "C7": {"Vzz_1e21_V_per_m2": 2.43, "asymmetry": 0.36}, "C8": {"Vzz_1e21_V_per_m2": 2.37, "asymmetry": 0.63}, "C9": {"Vzz_1e21_V_per_m2": 2.97, "asymmetry": 0.12}, "C10": {"Vzz_1e21_V_per_m2": 3.43, "asymmetry": 0.1}, "C11": {"Vzz_1e21_V_per_m2": 3.55, "asymmetry": 0.03}, "C12": {"Vzz_1e21_V_per_m2": 2.93, "asymmetry": 0.25}, "C13": {"Vzz_1e21_V_per_m2": 3.15, "asymmetry": 0.04}, "C14": {"Vzz_1e21_V_per_m2": 2.69, "asymmetry": 0.28}, "C15": {"Vzz_1e21_V_per_m2": 2.91, "asymmetry": 0.09}, "C16": {"Vzz_1e21_V_per_m2": 2.86, "asymmetry": 0.14}, "C17": {"Vzz_1e21_V_per_m2": 3.15, "asymmetry": 0.07}, "C18": {"Vzz_1e21_V_per_m2": 2.97, "asymmetry": 0.16}, "H1": {"Vzz_1e21_V_per_m2": 2.67, "asymmetry": 0.02, "isotope": "2H", "quadrupole_coupling_size_MHz": 0.185, "highest_NQR_line_MHz": 0.14}, "H2": {"Vzz_1e21_V_per_m2": 2.77, "asymmetry": 0.03, "isotope": "2H", "quadrupole_coupling_size_MHz": 0.192, "highest_NQR_line_MHz": 0.145}, "H3": {"Vzz_1e21_V_per_m2": 2.7, "asymmetry": 0.03, "isotope": "2H", "quadrupole_coupling_size_MHz": 0.186, "highest_NQR_line_MHz": 0.141}, "H4": {"Vzz_1e21_V_per_m2": 2.82, "asymmetry": 0.02, "isotope": "2H", "quadrupole_coupling_size_MHz": 0.195, "highest_NQR_line_MHz": 0.147}, "H5": {"Vzz_1e21_V_per_m2": 2.79, "asymmetry": 0.03, "isotope": "2H", "quadrupole_coupling_size_MHz": 0.193, "highest_NQR_line_MHz": 0.146}, "H6": {"Vzz_1e21_V_per_m2": 2.63, "asymmetry": 0.05, "isotope": "2H", "quadrupole_coupling_size_MHz": 0.182, "highest_NQR_line_MHz": 0.138}, "H7": {"Vzz_1e21_V_per_m2": 2.91, "asymmetry": 0.07, "isotope": "2H", "quadrupole_coupling_size_MHz": 0.201, "highest_NQR_line_MHz": 0.154}, "H8": {"Vzz_1e21_V_per_m2": 2.82, "asymmetry": 0.08, "isotope": "2H", "quadrupole_coupling_size_MHz": 0.195, "highest_NQR_line_MHz": 0.15}, "H9": {"Vzz_1e21_V_per_m2": 2.79, "asymmetry": 0.06, "isotope": "2H", "quadrupole_coupling_size_MHz": 0.193, "highest_NQR_line_MHz": 0.148}, "H10": {"Vzz_1e21_V_per_m2": 2.88, "asymmetry": 0.06, "isotope": "2H", "quadrupole_coupling_size_MHz": 0.199, "highest_NQR_line_MHz": 0.152}, "H11": {"Vzz_1e21_V_per_m2": 2.86, "asymmetry": 0.07, "isotope": "2H", "quadrupole_coupling_size_MHz": 0.197, "highest_NQR_line_MHz": 0.152}, "H12": {"Vzz_1e21_V_per_m2": 2.86, "asymmetry": 0.04, "isotope": "2H", "quadrupole_coupling_size_MHz": 0.197, "highest_NQR_line_MHz": 0.15}, "H13": {"Vzz_1e21_V_per_m2": 2.92, "asymmetry": 0.05, "isotope": "2H", "quadrupole_coupling_size_MHz": 0.202, "highest_NQR_line_MHz": 0.154}, "H14": {"Vzz_1e21_V_per_m2": 2.83, "asymmetry": 0.05, "isotope": "2H", "quadrupole_coupling_size_MHz": 0.196, "highest_NQR_line_MHz": 0.149}, "H15": {"Vzz_1e21_V_per_m2": 2.83, "asymmetry": 0.05, "isotope": "2H", "quadrupole_coupling_size_MHz": 0.196, "highest_NQR_line_MHz": 0.149}, "H16": {"Vzz_1e21_V_per_m2": 2.86, "asymmetry": 0.06, "isotope": "2H", "quadrupole_coupling_size_MHz": 0.197, "highest_NQR_line_MHz": 0.151}, "H17": {"Vzz_1e21_V_per_m2": 2.87, "asymmetry": 0.05, "isotope": "2H", "quadrupole_coupling_size_MHz": 0.199, "highest_NQR_line_MHz": 0.152}, "H18": {"Vzz_1e21_V_per_m2": 2.88, "asymmetry": 0.06, "isotope": "2H", "quadrupole_coupling_size_MHz": 0.199, "highest_NQR_line_MHz": 0.152}, "O": {"Vzz_1e21_V_per_m2": -18.1, "asymmetry": 0.29, "Vzz_axis": "at 90° to its shortest bond (to C)", "isotope": "17O", "quadrupole_coupling_size_MHz": 11.2, "highest_NQR_line_MHz": 3.31}}}, "structure": {"cell": {"a": 10.922, "b": 5.505, "c": 11.631, "beta": 107.08}, "sites": [["C", "2a", 0.04, 0, 0.1936], ["C", "2a", 0.0489, 0.6979, 0.7842], ["C", "2a", 0.0737, 0.6516, 0.6629], ["C", "2a", 0.1459, 0.8535, 0.6234], ["C", "2a", 0.173, 0.6994, 0.8828], ["C", "2a", 0.1922, 0.5861, 0.4645], ["C", "2a", 0.2155, 0.7977, 0.534], ["C", "2a", 0.2184, 0.8901, 0.9537], ["C", "2a", 0.2575, 0.543, 0.3805], ["C", "2a", 0.3075, 0.9628, 0.5199], ["C", "2a", 0.3484, 0.7086, 0.3668], ["C", "2a", 0.3399, 0.9055, 0.0491], ["C", "2a", 0.3743, 0.9171, 0.4377], ["C", "2a", 0.3658, 0.1124, 0.1225], ["C", "2a", 0.4346, 0.7252, 0.068], ["C", "2a", 0.4264, 0.4566, 0.7695], ["C", "2a", 0.4502, 0.2503, 0.8421], ["C", "2a", 0.4814, 0.1382, 0.212], ["H", "2a", -0.0181, 0.6294, 0.5924], ["H", "2a", 0.0022, 0.3205, 0.8042], ["H", "2a", 0.0035, 0.8761, 0.7813], ["H", "2a", 0.0568, 0.0233, 0.1063], ["H", "2a", 0.1324, 0.0021, 0.2632], ["H", "2a", 0.1227, 0.4777, 0.6654], ["H", "2a", 0.1226, 0.4554, 0.4759], ["H", "2a", 0.1609, 0.0552, 0.939], ["H", "2a", 0.2274, 0.5304, 0.8942], ["H", "2a", 0.238, 0.3798, 0.326], ["H", "2a", 0.2941, 0.2552, 0.1079], ["H", "2a", 0.326, 0.1251, 0.575], ["H", "2a", 0.3363, 0.475, 0.6994], ["H", "2a", 0.3992, 0.6768, 0.3009], ["H", "2a", 0.3775, 0.1101, 0.8291], ["H", "2a", 0.4193, 0.566, 0.0109], ["H", "2a", 0.4464, 1.0441, 0.4282], ["H", "2a", 0.5, 0.3001, 0.2675], ["O", "2a", 0.1471, 0.0598, 0.6628]], "relaxed_in": "r²SCAN+rVV10", "starting_structure": "a measured one from the Crystallography Open Database"}, "ground_state": {"method": "r²SCAN+rVV10", "program": "dft", "energy_above_hull_meV_per_atom": 154, "magnetic_order": "none"}, "notes_on_the_results": {"notes": ["By Löwdin's projections, O's p orbital along the axis of Vzz holds 1.86 electrons, and the two across it 1.44 each on average. These counts move charge from anions to cations, so they compare only between sites with like neighbours, and to about 0.03 electron. In our tests such counts followed large changes of a gradient, but not always those of about 10%.", "Where the asymmetry is near 1, Vzz's sign and axis say little.", "The remaining notes are on the crystal's structure and ground state.", "Its volume ends 9% smaller than in the measured structure from which it began. The calculation leaves out thermal and zero-point expansion."]}, "run_times": {"this_property": ["r²SCAN+rVV10 single point with electric field gradients (74 atoms, 60 k-points): 40 s on 16 vCPUs (Intel Xeon).", "r²SCAN+rVV10 single point (74 atoms, 60 k-points): 40 s on 16 vCPUs (AMD EPYC).", "Together these used 21 vCPU-minutes."]}}